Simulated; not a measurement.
{"formula": "Sr2Au3GaGe4", "space_group": "P-4m2", "property": "Mössbauer parameters", "of": {"nucleus": "197Au"}, "method": {"name": "r²SCAN", "program": "dft", "known_error": "Those of linear gold(I) were 11 to 38% too small, and those of square-planar gold(III) up to 1.9 mm/s off, most of all where the measured one is near zero."}, "notes": ["Spin–orbit coupling is left out, which can move the gradients at and beside Au. In our tests it moved some heavy elements' by next to nothing, and Bi's in Bi₂Se₃ by over half.", "The line was fitted to shifts from −1.47 to +2.45 mm/s, so one outside that range may be further off."], "values": {"sites": {"Au1": {"isomer_shift_mm_per_s": null, "quadrupole_splitting_mm_per_s": -1.36, "Vzz_1e21_V_per_m2": -12.8, "asymmetry": 0, "Vzz_axis": "along c"}, "Au2": {"isomer_shift_mm_per_s": null, "quadrupole_splitting_mm_per_s": -1.04, "Vzz_1e21_V_per_m2": -9.82, "asymmetry": 0.06, "Vzz_axis": "along c (towards a neighbouring Ge)"}}}, "structure": {"cell": {"a": 4.433, "c": 10.899}, "sites": [["Sr", "2g", 0, 0.5, 0.251], ["Au", "1a", 0, 0, 0], ["Au", "2g", 0, 0.5, 0.6327], ["Ga", "1b", 0.5, 0.5, 0], ["Ge", "1c", 0.5, 0.5, 0.5], ["Ge", "1d", 0, 0, 0.5], ["Ge", "2g", 0, 0.5, 0.8653]], "relaxed_in": "r²SCAN", "starting_structure": "a calculated one from the Alexandria database"}, "ground_state": {"method": "r²SCAN", "program": "dft", "energy_above_hull_meV_per_atom": 27, "magnetic_order": "none"}, "notes_on_the_results": {"notes": ["The parameters are for atoms at rest. Velocities are for the γ ray of 77.3 keV. The splitting has the sign of eQVzz, for the ground level's tabulated quadrupole moment Q of +547 mb (Stone, IAEA, INDC(NDS)-0833, 2021). A site's number counts its element's sites in the structure's order.", "At Au1 the isomer shift comes out as +2.56 mm/s.", "At Au2 the isomer shift comes out as +3.56 mm/s.", "By Löwdin's projections in the DFT code, Au1's d orbitals hold 9.60 electrons, and dxy + dx²−y² − (dxz + dyz)/2 − dz² is +0.01, with z along the axis of Vzz; Au2's d orbitals hold 9.54 electrons, and dxy + dx²−y² − (dxz + dyz)/2 − dz² is +0.01, with z along the axis of Vzz. These counts move charge from anions to cations, so they compare only between sites with like neighbours, and to about 0.03 electron. A positive imbalance makes Vzz more positive, but uneven p orbitals, which aren't counted, often outweigh it.", "The isomer shift is against a source in Pt, from the density at the nucleus by a straight line that is fitted to the measured shifts of 12 sites. It misses those by nearly a fifth of their range, so the shift isn't given as a value."]}, "run_times": {"this_property": ["r²SCAN single point with electric field gradients (10 atoms, 1,960 k-points): 2.3 min on 4 vCPUs (Intel Xeon).", "r²SCAN single point with electric field gradients on a coarser k-mesh as a check (10 atoms, 800 k-points): 46 s on 4 vCPUs (Intel Xeon).", "r²SCAN single point (10 atoms, 384 k-points): 40 s on 4 vCPUs (AMD EPYC).", "Together these used 15 vCPU-minutes."]}}